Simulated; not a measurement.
{"pair": "Mg–Hg", "atomic_numbers": [12, 80], "series": ["Short-range repulsion between Mg and another atom", "Short-range repulsion between Hg and another atom"], "about": "The energy of two neutral atoms as they're pushed together, over that of the separate atoms in the same method. It sets how an ion scatters and slows in plasma etching, sputtering and implantation. Each value is that of the lowest electronic state found with the nuclei at rest. A real collision can be too fast to stay in that state, and can eject electrons, and in a solid the neighbours change the last few eV.", "method": "All-electron calculations in PySCF, spin-unrestricted, with scalar relativity (spin-free X2C), Gaussian nuclei, density fitting and no spin–orbit coupling. The basis is Dyall's uncontracted all-electron triple-zeta one, to which we added even-tempered diffuse functions, and d and f functions in its gaps. It has no counterpoise correction. Of the functionals, r²SCAN is the main one, and only ωB97M-V has a term for dispersion.", "search": "At each distance r²SCAN searched the spins and the numbers of filled σ, π, δ and φ orbitals, in the like double-zeta basis, with real orbitals and the symmetry C2v. It moved one electron at a time, tried the neighbouring distances' configurations and orbitals, and tried opposite spins on the two atoms. The other methods ranked up to twelve of its configurations within 2 eV of its lowest, in that basis. Its own lowest few and each of theirs were then run in the triple-zeta basis, where each method gives its lowest. They all start from r²SCAN's orbitals, so they can miss a state that it puts higher or lacks, as where Hartree–Fock would part the two spins further, or slide into another of the same symmetry. No solution's stability was tested, so one may be a saddle point, and too high. For each free atom, up to eight within 2 eV were run in every method. A d-block atom was also run from every high-spin filling of its s and d orbitals, and of their hybrids. Under about 100 eV, Hartree–Fock then made a like search of its own for the pair, and gives the lower of its two results. MP2 and CCSD(T) weren't run on that search's states.", "correlated_methods": "CCSD(T) is unrestricted MP2 in the triple-zeta basis, plus the difference between CCSD(T) and MP2 in the double-zeta one, without its highest empty orbitals. For the pair it's the lowest over the configurations that are lowest in r²SCAN, ωB97M-V or MP2. A run with an amplitude over 0.6 has broken down, and isn't counted, for the pair or for an atom. CCSD(T) also needs the same Hartree–Fock determinant in both bases. So under 100 eV it isn't given where a jump in the difference between their MP2 correlation energies suggests otherwise, as at about 0.2% of points. MP2 and CCSD(T) correlate the outer 14 of the 92 electrons, and are given only at distances where a gap still lies between those and the rest. In MP2 tests of four heavy pairs that freeze shallow shells, that raised the repulsion by up to 4% at 20 to 110 eV, and by up to 16% at a few eV.", "formulas": "ZBL, Kr–C and Molière aren't calculations of this pair. They're the general screened Coulomb formulas that simulators of sputtering and implantation use, with the last two on Firsov's screening length, as in SDTrimSP's manual (Mutzke et al., report IPP 2019-02).", "numerical_checks": "A sample of 89 pairs was searched again, about twice as widely. Atoms with open d shells are the hardest to search, and there is one such atom in 39 of those pairs, and two in 14. Of the sample's 1845 distances, the second search was over 0.05 eV lower at 5 (at worst by 0.08 eV, for Mg–La at 2.2 Å, or 4% of its energy of 2.11 eV), and the first at 4 (at worst by 0.12 eV, for Br–Zr at 2 Å, or 7.1% of its energy of -1.67 eV). At 24 test geometries of 12 pairs, a much finer grid, exact integrals on the same density, and dropping fewer nearly dependent functions each moved r²SCAN's repulsion by at most 0.004 eV, and at most 0.7%.", "lab_check": "This sort of pair hasn't been checked against measurements, which we have only for pairs of noble gases. Pairs of noble gases missed our check against 26 curves of 14 pairs, which were fitted to the scattering of fast beams between 1954 and 1974, and mostly come from one review (Leonas, Sov. Phys. Usp. 15, 266 (1973)). At the middles of those curves, from 0.4 to 78 eV, r²SCAN's closest approach is off by a mean 5.4% (the mark was 5%, the signed mean is +3.7% and the worst 13%), CCSD(T)'s by 5.4% and the ZBL formula's by 9.7%. In its changes between pairs, of a mean 0.61 Å, r²SCAN is off by 21% (the mark was a third), with the right sign in 219 of the 222 over 0.1 Å.", "free_atoms_in_r²SCAN": {"Mg": {"spin": 0, "highest_filled_level_eV": -4.82}, "Hg": {"spin": 0, "highest_filled_level_eV": -7.01}}, "energies_eV": [{"distance_Å": 0.25, "r²SCAN": 9082.9, "LDA": 9068.7, "PBE0": 9080.2, "ωB97M-V": 9083.5, "Hartree–Fock": 9088.9, "ZBL": 9756.6, "Kr–C": 9084.3, "Molière": 9188.8}, {"distance_Å": 0.3, "r²SCAN": 5829.0, "LDA": 5817.3, "PBE0": 5827.0, "ωB97M-V": 5829.3, "Hartree–Fock": 5833.9, "ZBL": 6303.6, "Kr–C": 5864.8, "Molière": 6172.2}, {"distance_Å": 0.35, "r²SCAN": 3932.9, "LDA": 3922.4, "PBE0": 3931.2, "ωB97M-V": 3933.5, "Hartree–Fock": 3938.0, "ZBL": 4252.7, "Kr–C": 3945.4, "Molière": 4336.5}, {"distance_Å": 0.4, "r²SCAN": 2753.2, "LDA": 2744.0, "PBE0": 2751.8, "ωB97M-V": 2753.9, "Hartree–Fock": 2758.0, "ZBL": 2967.7, "Kr–C": 2739.5, "Molière": 3143.3}, {"distance_Å": 0.45, "r²SCAN": 1972.0, "LDA": 1964.1, "PBE0": 1970.9, "ωB97M-V": 1972.7, "Hartree–Fock": 1976.0, "ZBL": 2127.9, "Kr–C": 1951.3, "Molière": 2329.9}, {"distance_Å": 0.5, "r²SCAN": 1436.0, "LDA": 1429.4, "PBE0": 1435.2, "ωB97M-V": 1437.0, "Hartree–Fock": 1439.7, "ZBL": 1559.9, "Kr–C": 1419.6, "Molière": 1755.5}, {"distance_Å": 0.6, "r²SCAN": 800.4, "LDA": 795.1, "PBE0": 799.8, "ωB97M-V": 800.8, "Hartree–Fock": 803.4, "MP2": 804.1, "CCSD(T)": 803.7, "ZBL": 883.1, "Kr–C": 790.6, "Molière": 1031.9}, {"distance_Å": 0.7, "r²SCAN": 476.4, "LDA": 472.2, "PBE0": 475.9, "ωB97M-V": 476.7, "Hartree–Fock": 478.7, "MP2": 479.7, "CCSD(T)": 479.3, "ZBL": 526.8, "Kr–C": 464.1, "Molière": 626.2}, {"distance_Å": 0.8, "r²SCAN": 298.2, "LDA": 295.0, "PBE0": 298.0, "ωB97M-V": 298.8, "Hartree–Fock": 300.2, "MP2": 301.6, "CCSD(T)": 301.4, "ZBL": 326.6, "Kr–C": 283.2, "Molière": 388.5}, {"distance_Å": 0.9, "r²SCAN": 192.3, "LDA": 189.9, "PBE0": 192.3, "ωB97M-V": 193.2, "Hartree–Fock": 193.7, "MP2": 195.5, "CCSD(T)": 195.5, "ZBL": 208.8, "Kr–C": 177.9, "Molière": 244.9}, {"distance_Å": 1.0, "r²SCAN": 124.7, "LDA": 123.0, "PBE0": 124.9, "ωB97M-V": 125.6, "Hartree–Fock": 125.7, "MP2": 127.3, "CCSD(T)": 127.4, "ZBL": 136.8, "Kr–C": 114.2, "Molière": 156.4}, {"distance_Å": 1.1, "r²SCAN": 81.7, "LDA": 80.06, "PBE0": 81.87, "ωB97M-V": 82.34, "Hartree–Fock": 82.9, "MP2": 83.55, "CCSD(T)": 83.61, "ZBL": 91.53, "Kr–C": 74.57, "Molière": 100.9}, {"distance_Å": 1.2, "r²SCAN": 53.72, "LDA": 52.55, "PBE0": 53.98, "ωB97M-V": 54.37, "Hartree–Fock": 54.84, "MP2": 55.07, "CCSD(T)": 55.22, "ZBL": 62.42, "Kr–C": 49.29, "Molière": 65.6}, {"distance_Å": 1.3, "r²SCAN": 35.95, "LDA": 35.11, "PBE0": 36.27, "ωB97M-V": 36.62, "Hartree–Fock": 36.87, "MP2": 37.0, "CCSD(T)": 37.19, "ZBL": 43.29, "Kr–C": 32.91, "Molière": 42.96}, {"distance_Å": 1.4, "r²SCAN": 24.5, "LDA": 23.71, "PBE0": 24.85, "ωB97M-V": 25.01, "Hartree–Fock": 25.32, "MP2": 25.35, "CCSD(T)": 25.45, "ZBL": 30.5, "Kr–C": 22.14, "Molière": 28.3}, {"distance_Å": 1.5, "r²SCAN": 16.96, "LDA": 16.18, "PBE0": 17.22, "ωB97M-V": 17.34, "Hartree–Fock": 17.74, "MP2": 17.57, "CCSD(T)": 17.67, "ZBL": 21.8, "Kr–C": 15.0, "Molière": 18.74}, {"distance_Å": 1.6, "r²SCAN": 11.83, "LDA": 11.12, "PBE0": 12.05, "ωB97M-V": 12.17, "Hartree–Fock": 12.66, "MP2": 12.29, "CCSD(T)": 12.41, "ZBL": 15.78, "Kr–C": 10.21, "Molière": 12.47}, {"distance_Å": 1.8, "r²SCAN": 5.787, "LDA": 5.242, "PBE0": 6.006, "ωB97M-V": 6.132, "Hartree–Fock": 6.801, "MP2": 6.12, "CCSD(T)": 6.27, "ZBL": 8.569, "Kr–C": 4.796, "Molière": 5.578}, {"distance_Å": 2.0, "r²SCAN": 2.807, "LDA": 2.376, "PBE0": 3.002, "ωB97M-V": 3.135, "Hartree–Fock": 3.811, "MP2": 3.06, "CCSD(T)": 3.206, "ZBL": 4.839, "Kr–C": 2.283, "Molière": 2.527}, {"distance_Å": 2.2, "r²SCAN": 1.306, "LDA": 0.958, "PBE0": 1.47, "ωB97M-V": 1.599, "Hartree–Fock": 2.166, "MP2": 1.508, "CCSD(T)": 1.637, "ZBL": 2.82, "Kr–C": 1.098, "Molière": 1.156}, {"distance_Å": 2.4, "r²SCAN": 0.551, "LDA": 0.265, "PBE0": 0.682, "ωB97M-V": 0.8, "Hartree–Fock": 1.278, "MP2": 0.72, "CCSD(T)": 0.828, "ZBL": 1.684, "Kr–C": 0.533, "Molière": 0.534}, {"distance_Å": 2.6, "r²SCAN": 0.179, "LDA": -0.059, "PBE0": 0.279, "ωB97M-V": 0.381, "Hartree–Fock": 0.792, "MP2": 0.322, "CCSD(T)": 0.41, "ZBL": 1.025, "Kr–C": 0.26, "Molière": 0.248}, {"distance_Å": 2.8, "r²SCAN": 0.004, "LDA": -0.195, "PBE0": 0.078, "ωB97M-V": 0.161, "Hartree–Fock": 0.515, "MP2": 0.121, "CCSD(T)": 0.195, "ZBL": 0.633, "Kr–C": 0.128, "Molière": 0.116}, {"distance_Å": 3.0, "r²SCAN": -0.07, "LDA": -0.238, "PBE0": -0.017, "ωB97M-V": 0.047, "Hartree–Fock": 0.339, "MP2": 0.021, "CCSD(T)": 0.083, "ZBL": 0.395, "Kr–C": 0.063, "Molière": 0.054}], "closest_approach": {"about": "The turning point of a head-on collision with that energy in the centre-of-mass frame, by interpolating each method's energies.", "values": [{"energy_eV": 1, "distance_Å": {"r²SCAN": 2.265, "LDA": 2.191, "PBE0": 2.303, "ωB97M-V": 2.337, "Hartree–Fock": 2.5, "MP2": 2.313, "CCSD(T)": 2.345, "ZBL": 2.61, "Kr–C": 2.226, "Molière": 2.237}, "formulas'_errors_in_%_of_r²SCAN's_distance": {"ZBL": 15.2, "Kr–C": -1.7, "Molière": -1.2}, "of_the_methods_but_Hartree–Fock": {"spread_in_%_of_r²SCAN's_distance": 6.8, "against_ZBL": "all stop the atoms closer together"}}, {"energy_eV": 3, "distance_Å": {"r²SCAN": 1.982, "LDA": 1.943, "PBE0": 2.0, "ωB97M-V": 2.013, "Hartree–Fock": 2.084, "MP2": 2.006, "CCSD(T)": 2.02, "ZBL": 2.177, "Kr–C": 1.926, "Molière": 1.956}, "formulas'_errors_in_%_of_r²SCAN's_distance": {"ZBL": 9.8, "Kr–C": -2.8, "Molière": -1.3}, "of_the_methods_but_Hartree–Fock": {"spread_in_%_of_r²SCAN's_distance": 3.9, "against_ZBL": "all stop the atoms closer together"}}, {"energy_eV": 10, "distance_Å": {"r²SCAN": 1.647, "LDA": 1.628, "PBE0": 1.653, "ωB97M-V": 1.656, "Hartree–Fock": 1.674, "MP2": 1.658, "CCSD(T)": 1.662, "ZBL": 1.748, "Kr–C": 1.605, "Molière": 1.654}, "formulas'_errors_in_%_of_r²SCAN's_distance": {"ZBL": 6.2, "Kr–C": -2.5, "Molière": 0.5}, "of_the_methods_but_Hartree–Fock": {"spread_in_%_of_r²SCAN's_distance": 2.1, "against_ZBL": "all stop the atoms closer together"}}, {"energy_eV": 30, "distance_Å": {"r²SCAN": 1.347, "LDA": 1.34, "PBE0": 1.35, "ωB97M-V": 1.352, "Hartree–Fock": 1.354, "MP2": 1.355, "CCSD(T)": 1.356, "ZBL": 1.405, "Kr–C": 1.323, "Molière": 1.386}, "formulas'_errors_in_%_of_r²SCAN's_distance": {"ZBL": 4.3, "Kr–C": -1.7, "Molière": 2.9}, "of_the_methods_but_Hartree–Fock": {"spread_in_%_of_r²SCAN's_distance": 1.2, "against_ZBL": "all stop the atoms closer together"}}, {"energy_eV": 100, "distance_Å": {"r²SCAN": 1.052, "LDA": 1.048, "PBE0": 1.052, "ωB97M-V": 1.054, "Hartree–Fock": 1.055, "MP2": 1.057, "CCSD(T)": 1.057, "ZBL": 1.078, "Kr–C": 1.031, "Molière": 1.102}, "formulas'_errors_in_%_of_r²SCAN's_distance": {"ZBL": 2.4, "Kr–C": -2.0, "Molière": 4.8}, "of_the_methods_but_Hartree–Fock": {"spread_in_%_of_r²SCAN's_distance": 0.9, "against_ZBL": "all stop the atoms closer together"}}, {"energy_eV": 300, "distance_Å": {"r²SCAN": 0.799, "LDA": 0.796, "PBE0": 0.799, "ωB97M-V": 0.799, "Hartree–Fock": 0.8, "MP2": 0.801, "CCSD(T)": 0.801, "ZBL": 0.819, "Kr–C": 0.788, "Molière": 0.856}, "formulas'_errors_in_%_of_r²SCAN's_distance": {"ZBL": 2.5, "Kr–C": -1.3, "Molière": 7.1}, "of_the_methods_but_Hartree–Fock": {"spread_in_%_of_r²SCAN's_distance": 0.6, "against_ZBL": "all stop the atoms closer together"}}, {"energy_eV": 1000, "distance_Å": {"r²SCAN": 0.56, "LDA": 0.559, "PBE0": 0.56, "ωB97M-V": 0.561, "Hartree–Fock": 0.561, "ZBL": 0.577, "Kr–C": 0.559, "Molière": 0.606}, "formulas'_errors_in_%_of_r²SCAN's_distance": {"ZBL": 3.0, "Kr–C": -0.3, "Molière": 8.2}, "of_the_methods_but_Hartree–Fock": {"spread_in_%_of_r²SCAN's_distance": 0.2, "against_ZBL": "all stop the atoms closer together"}}, {"energy_eV": 3000, "distance_Å": {"r²SCAN": 0.3876, "LDA": 0.3872, "PBE0": 0.3875, "ωB97M-V": 0.3876, "Hartree–Fock": 0.3878, "ZBL": 0.3984, "Kr–C": 0.3872, "Molière": 0.4076}, "formulas'_errors_in_%_of_r²SCAN's_distance": {"ZBL": 2.8, "Kr–C": -0.1, "Molière": 5.2}, "of_the_methods_but_Hartree–Fock": {"spread_in_%_of_r²SCAN's_distance": 0.1, "against_ZBL": "all stop the atoms closer together"}}]}, "momentum_transfer_cross_section": {"about": "The classical scattering integral of 1 − cos θ over the impact area, at that energy in the centre-of-mass frame, by our own quadrature. A calculated curve counts only where it's positive, so the pair's attraction is left out. The nuclear stopping is the energy that the moving atom loses to one at rest, integrated over the impact area, and so is that area times half its loss in a head-on collision. It's for the elements' mean masses, and leaves out electronic stopping.", "values": [{"energy_eV": 100, "area_Å²": {"r²SCAN": 4.05, "LDA": 4.02, "PBE0": 4.05, "ωB97M-V": 4.06, "Hartree–Fock": 4.06, "MP2": 4.09, "CCSD(T)": 4.09, "ZBL": 4.29, "Kr–C": 3.9, "Molière": 4.39}, "formulas'_errors_in_%_of_r²SCAN's_area": {"ZBL": 5.9, "Kr–C": -3.6, "Molière": 8.6}, "nuclear_stopping": {"Mg on Hg": {"energy_in_the_laboratory_eV": 112, "eV_Å²": {"r²SCAN": 87.5, "ZBL": 92.7}}, "Hg on Mg": {"energy_in_the_laboratory_eV": 925, "eV_Å²": {"r²SCAN": 722.0, "ZBL": 765.0}}}}, {"energy_eV": 300, "area_Å²": {"r²SCAN": 2.44, "LDA": 2.43, "PBE0": 2.44, "ωB97M-V": 2.45, "Hartree–Fock": 2.45, "MP2": 2.46, "CCSD(T)": 2.46, "ZBL": 2.54, "Kr–C": 2.35, "Molière": 2.75}, "formulas'_errors_in_%_of_r²SCAN's_area": {"ZBL": 4.2, "Kr–C": -3.6, "Molière": 12.5}, "nuclear_stopping": {"Mg on Hg": {"energy_in_the_laboratory_eV": 336, "eV_Å²": {"r²SCAN": 158.0, "ZBL": 165.0}}, "Hg on Mg": {"energy_in_the_laboratory_eV": 2776, "eV_Å²": {"r²SCAN": 1310.0, "ZBL": 1360.0}}}}, {"energy_eV": 1000, "area_Å²": {"r²SCAN": 1.25, "LDA": 1.24, "PBE0": 1.25, "ωB97M-V": 1.25, "Hartree–Fock": 1.25, "ZBL": 1.32, "Kr–C": 1.23, "Molière": 1.46}, "formulas'_errors_in_%_of_r²SCAN's_area": {"ZBL": 5.8, "Kr–C": -1.2, "Molière": 17.2}, "nuclear_stopping": {"Mg on Hg": {"energy_in_the_laboratory_eV": 1121, "eV_Å²": {"r²SCAN": 270.0, "ZBL": 285.0}}, "Hg on Mg": {"energy_in_the_laboratory_eV": 9253, "eV_Å²": {"r²SCAN": 2220.0, "ZBL": 2350.0}}}}, {"energy_eV": 3000, "area_Å²": {"r²SCAN": 0.623, "LDA": 0.622, "PBE0": 0.623, "ωB97M-V": 0.623, "Hartree–Fock": 0.624, "ZBL": 0.658, "Kr–C": 0.62, "Molière": 0.712}, "formulas'_errors_in_%_of_r²SCAN's_area": {"ZBL": 5.6, "Kr–C": -0.6, "Molière": 14.2}, "nuclear_stopping": {"Mg on Hg": {"energy_in_the_laboratory_eV": 3363, "eV_Å²": {"r²SCAN": 404.0, "ZBL": 427.0}}, "Hg on Mg": {"energy_in_the_laboratory_eV": 27759, "eV_Å²": {"r²SCAN": 3340.0, "ZBL": 3520.0}}}}]}, "electronic_states": {"about": "In r²SCAN. The screening is the energy as a share of the bare nuclei's repulsion. The spin is the excess of electrons with one spin over those with the other, or 2S. Where S² is well over S(S + 1), the determinant mixes several spin states, and its spin needn't be the true ground state's. Other methods' spins are given where their lowest configuration's differs. A dipole is positive if the second atom's end is. The next configuration's energy is over the lowest's, and is given only where one that was run lies within 1 eV. It has to differ in its numbers of σ, π, δ or φ electrons, or of doubly filled orbitals.", "values": [{"distance_Å": 0.25, "screening": 0.164, "electrons": "34 σ, 38 π, 16 δ, 4 φ", "spin": 2, "S²": 2.03, "highest_filled_level_eV": -3.39, "dipole_D": -3.49, "next_configuration_eV": 0.97, "starts_tried": 16}, {"distance_Å": 0.3, "screening": 0.127, "electrons": "32 σ, 40 π, 16 δ, 4 φ", "spin": 0, "S²": 0.0, "highest_filled_level_eV": -4.03, "dipole_D": -4.37, "spin_in_other_methods": {"LDA": 2}, "next_configuration_eV": 0.01, "starts_tried": 13}, {"distance_Å": 0.35, "screening": 0.0996, "electrons": "33 σ, 39 π, 16 δ, 4 φ", "spin": 2, "S²": 2.01, "highest_filled_level_eV": -4.42, "dipole_D": -2.81, "next_configuration_eV": 0.54, "starts_tried": 11}, {"distance_Å": 0.4, "screening": 0.0797, "electrons": "34 σ, 38 π, 16 δ, 4 φ", "spin": 2, "S²": 2.01, "highest_filled_level_eV": -6.07, "dipole_D": -0.25, "starts_tried": 11}, {"distance_Å": 0.45, "screening": 0.0642, "electrons": "34 σ, 38 π, 16 δ, 4 φ", "spin": 2, "S²": 2.01, "highest_filled_level_eV": -5.92, "dipole_D": 0.63, "next_configuration_eV": 0.96, "starts_tried": 11}, {"distance_Å": 0.5, "screening": 0.0519, "electrons": "33 σ, 39 π, 16 δ, 4 φ", "spin": 2, "S²": 2.01, "highest_filled_level_eV": -5.51, "dipole_D": -0.09, "next_configuration_eV": 0.45, "starts_tried": 11}, {"distance_Å": 0.6, "screening": 0.0347, "electrons": "32 σ, 40 π, 16 δ, 4 φ", "spin": 0, "S²": 0.0, "highest_filled_level_eV": -6.68, "dipole_D": -0.13, "next_configuration_eV": 0.79, "starts_tried": 8}, {"distance_Å": 0.7, "screening": 0.0241, "electrons": "32 σ, 40 π, 16 δ, 4 φ", "spin": 0, "S²": 0.0, "highest_filled_level_eV": -5.84, "dipole_D": 0.79, "next_configuration_eV": 0.37, "starts_tried": 9}, {"distance_Å": 0.8, "screening": 0.0173, "electrons": "33 σ, 39 π, 16 δ, 4 φ", "spin": 2, "S²": 2.01, "highest_filled_level_eV": -4.99, "dipole_D": 2.19, "spin_in_other_methods": {"ωB97M-V": 0, "CCSD(T)": 0}, "next_configuration_eV": 0.36, "starts_tried": 13}, {"distance_Å": 0.9, "screening": 0.0125, "electrons": "34 σ, 38 π, 16 δ, 4 φ", "spin": 4, "S²": 6.0, "highest_filled_level_eV": -4.59, "dipole_D": 0.04, "next_configuration_eV": 0.54, "starts_tried": 17}, {"distance_Å": 1.0, "screening": 0.00902, "electrons": "34 σ, 38 π, 16 δ, 4 φ", "spin": 4, "S²": 6.0, "highest_filled_level_eV": -5.45, "dipole_D": 0.18, "next_configuration_eV": 0.93, "starts_tried": 13}, {"distance_Å": 1.1, "screening": 0.0065, "electrons": "34 σ, 38 π, 16 δ, 4 φ", "spin": 2, "S²": 2.31, "highest_filled_level_eV": -4.58, "dipole_D": -1.0, "spin_in_other_methods": {"Hartree–Fock": 4}, "next_configuration_eV": 0.01, "starts_tried": 16}, {"distance_Å": 1.2, "screening": 0.00466, "electrons": "35 σ, 37 π, 16 δ, 4 φ", "spin": 2, "S²": 2.01, "highest_filled_level_eV": -4.22, "dipole_D": -0.84, "next_configuration_eV": 0.5, "starts_tried": 14}, {"distance_Å": 1.3, "screening": 0.00338, "electrons": "35 σ, 37 π, 16 δ, 4 φ", "spin": 2, "S²": 2.01, "highest_filled_level_eV": -3.94, "dipole_D": -0.63, "next_configuration_eV": 0.38, "starts_tried": 12}, {"distance_Å": 1.4, "screening": 0.00248, "electrons": "35 σ, 37 π, 16 δ, 4 φ", "spin": 2, "S²": 2.01, "highest_filled_level_eV": -3.75, "dipole_D": -0.51, "spin_in_other_methods": {"LDA": 0, "ωB97M-V": 0, "CCSD(T)": 0}, "next_configuration_eV": 0.2, "starts_tried": 12}, {"distance_Å": 1.5, "screening": 0.00184, "electrons": "35 σ, 37 π, 16 δ, 4 φ", "spin": 2, "S²": 2.01, "highest_filled_level_eV": -3.62, "dipole_D": -0.46, "spin_in_other_methods": {"LDA": 0, "PBE0": 0, "ωB97M-V": 0, "MP2": 0, "CCSD(T)": 0}, "next_configuration_eV": 0.04, "starts_tried": 12}, {"distance_Å": 1.6, "screening": 0.00137, "electrons": "36 σ, 36 π, 16 δ, 4 φ", "spin": 0, "S²": 0.0, "highest_filled_level_eV": -3.83, "dipole_D": 1.04, "spin_in_other_methods": {"Hartree–Fock": 2}, "next_configuration_eV": 0.1, "starts_tried": 11}, {"distance_Å": 1.8, "screening": 0.000754, "electrons": "36 σ, 36 π, 16 δ, 4 φ", "spin": 0, "S²": 0.0, "highest_filled_level_eV": -3.9, "dipole_D": 0.96, "spin_in_other_methods": {"Hartree–Fock": 2}, "next_configuration_eV": 0.37, "starts_tried": 11}, {"distance_Å": 2.0, "screening": 0.000406, "electrons": "36 σ, 36 π, 16 δ, 4 φ", "spin": 0, "S²": 0.0, "highest_filled_level_eV": -3.98, "dipole_D": 0.8, "next_configuration_eV": 0.64, "starts_tried": 8}, {"distance_Å": 2.2, "screening": 0.000208, "electrons": "36 σ, 36 π, 16 δ, 4 φ", "spin": 0, "S²": 0.0, "highest_filled_level_eV": -4.08, "dipole_D": 0.63, "next_configuration_eV": 0.91, "starts_tried": 8}, {"distance_Å": 2.4, "screening": 9.56e-05, "electrons": "36 σ, 36 π, 16 δ, 4 φ", "spin": 0, "S²": 0.0, "highest_filled_level_eV": -4.2, "dipole_D": 0.45, "starts_tried": 8}, {"distance_Å": 2.6, "screening": 3.36e-05, "electrons": "36 σ, 36 π, 16 δ, 4 φ", "spin": 0, "S²": 0.0, "highest_filled_level_eV": -4.31, "dipole_D": 0.29, "starts_tried": 8}, {"distance_Å": 2.8, "screening": 8.56e-07, "electrons": "36 σ, 36 π, 16 δ, 4 φ", "spin": 0, "S²": 0.0, "highest_filled_level_eV": -4.42, "dipole_D": 0.15, "starts_tried": 8}, {"distance_Å": 3.0, "screening": -1.51e-05, "electrons": "36 σ, 36 π, 16 δ, 4 φ", "spin": 0, "S²": 0.0, "highest_filled_level_eV": -4.52, "dipole_D": 0.03, "starts_tried": 7}]}, "convergence_with_the_basis": [{"distance_Å": 0.4, "r²SCAN_eV": {"double_zeta": 2780.8, "triple_zeta": 2753.2, "quadruple_zeta": 2749.8}, "triple_over_quadruple_in_%": 0.1}, {"distance_Å": 0.8, "r²SCAN_eV": {"double_zeta": 302.0, "triple_zeta": 298.2, "quadruple_zeta": 297.4}, "triple_over_quadruple_in_%": 0.3}, {"distance_Å": 1.4, "r²SCAN_eV": {"double_zeta": 24.82, "triple_zeta": 24.5, "quadruple_zeta": 24.44}, "triple_over_quadruple_in_%": 0.2}, {"distance_Å": 2.0, "r²SCAN_eV": {"double_zeta": 2.868, "triple_zeta": 2.807, "quadruple_zeta": 2.797}, "triple_over_quadruple_in_%": 0.4}], "against_VASP": {"about": "How close VASP's PAW files can come. These are other runs than those above: r²SCAN without spin and with Fermi smearing of 0.3 eV, for the pair and its atoms, so that both codes treat spin and occupations alike. The values are free energies. VASP had its PBE-made files, a cubic box of 11 Å and the stated cutoff. Its error is against PySCF with all electrons, and includes those of its frozen cores, its overlapping spheres, its cutoff and its box, and that of PySCF's basis. The box's reached 3.5% in tests with Cs, at 3 eV. VASP's error is given as a percentage only where the all-electron repulsion is over 3 eV. A null is a run that didn't converge or finish, as VASP's may not where its spheres overlap far.", "values": [{"distance_Å": 0.9, "all_electrons_eV": 192.7, "VASP_eV": {"Mg and Hg at 400 eV": 69.43, "Mg_pv and Hg at 500 eV": 187.6, "Mg_sv_GW and Hg_sv_GW at 900 eV": 217.8}, "error_in_%": {"Mg and Hg at 400 eV": -64.0, "Mg_pv and Hg at 500 eV": -2.7, "Mg_sv_GW and Hg_sv_GW at 900 eV": 13.0}}, {"distance_Å": 1.0, "all_electrons_eV": 125.5, "VASP_eV": {"Mg and Hg at 400 eV": 51.91, "Mg_pv and Hg at 500 eV": 121.3, "Mg_sv_GW and Hg_sv_GW at 900 eV": 135.9}, "error_in_%": {"Mg and Hg at 400 eV": -58.6, "Mg_pv and Hg at 500 eV": -3.3, "Mg_sv_GW and Hg_sv_GW at 900 eV": 8.3}}, {"distance_Å": 1.1, "all_electrons_eV": 81.48, "VASP_eV": {"Mg and Hg at 400 eV": 40.0, "Mg_pv and Hg at 500 eV": 78.83, "Mg_sv_GW and Hg_sv_GW at 900 eV": 86.08}, "error_in_%": {"Mg and Hg at 400 eV": -50.9, "Mg_pv and Hg at 500 eV": -3.2, "Mg_sv_GW and Hg_sv_GW at 900 eV": 5.6}}, {"distance_Å": 1.2, "all_electrons_eV": 53.55, "VASP_eV": {"Mg and Hg at 400 eV": 31.56, "Mg_pv and Hg at 500 eV": 52.04, "Mg_sv_GW and Hg_sv_GW at 900 eV": 55.48}, "error_in_%": {"Mg and Hg at 400 eV": -41.1, "Mg_pv and Hg at 500 eV": -2.8, "Mg_sv_GW and Hg_sv_GW at 900 eV": 3.6}}, {"distance_Å": 1.3, "all_electrons_eV": 35.76, "VASP_eV": {"Mg and Hg at 400 eV": 24.99, "Mg_pv and Hg at 500 eV": 35.14, "Mg_sv_GW and Hg_sv_GW at 900 eV": 36.51}, "error_in_%": {"Mg and Hg at 400 eV": -30.1, "Mg_pv and Hg at 500 eV": -1.7, "Mg_sv_GW and Hg_sv_GW at 900 eV": 2.1}}, {"distance_Å": 1.4, "all_electrons_eV": 24.25, "VASP_eV": {"Mg and Hg at 400 eV": 19.47, "Mg_pv and Hg at 500 eV": 24.23, "Mg_sv_GW and Hg_sv_GW at 900 eV": 24.56}, "error_in_%": {"Mg and Hg at 400 eV": -19.7, "Mg_pv and Hg at 500 eV": -0.1, "Mg_sv_GW and Hg_sv_GW at 900 eV": 1.3}}, {"distance_Å": 1.5, "all_electrons_eV": 16.65, "VASP_eV": {"Mg and Hg at 400 eV": 14.77, "Mg_pv and Hg at 500 eV": 16.92, "Mg_sv_GW and Hg_sv_GW at 900 eV": 16.83}, "error_in_%": {"Mg and Hg at 400 eV": -11.3, "Mg_pv and Hg at 500 eV": 1.6, "Mg_sv_GW and Hg_sv_GW at 900 eV": 1.1}}, {"distance_Å": 1.6, "all_electrons_eV": 11.53, "VASP_eV": {"Mg and Hg at 400 eV": 10.91, "Mg_pv and Hg at 500 eV": 11.86, "Mg_sv_GW and Hg_sv_GW at 900 eV": 11.66}, "error_in_%": {"Mg and Hg at 400 eV": -5.4, "Mg_pv and Hg at 500 eV": 2.9, "Mg_sv_GW and Hg_sv_GW at 900 eV": 1.1}}, {"distance_Å": 1.8, "all_electrons_eV": 5.59, "VASP_eV": {"Mg and Hg at 400 eV": 5.6, "Mg_pv and Hg at 500 eV": 5.793, "Mg_sv_GW and Hg_sv_GW at 900 eV": 5.645}, "error_in_%": {"Mg and Hg at 400 eV": 0.2, "Mg_pv and Hg at 500 eV": 3.6, "Mg_sv_GW and Hg_sv_GW at 900 eV": 1.0}}, {"distance_Å": 2.0, "all_electrons_eV": 2.68, "VASP_eV": {"Mg and Hg at 400 eV": 2.724, "Mg_pv and Hg at 500 eV": 2.779, "Mg_sv_GW and Hg_sv_GW at 900 eV": 2.711}}, {"distance_Å": 2.2, "all_electrons_eV": 1.226, "VASP_eV": {"Mg and Hg at 400 eV": 1.26, "Mg_pv and Hg at 500 eV": 1.285, "Mg_sv_GW and Hg_sv_GW at 900 eV": 1.251}}]}, "run_times": ["a free atom's levels in PySCF, in r²SCAN and then Hartree–Fock, to choose its frozen core, 2 runs (1 atoms): 2 to 8 s each on 16 vCPUs (AMD EPYC).", "all-electron runs of a free atom in PySCF: a search of its configurations in r²SCAN, and then LDA, PBE0, ωB97M-V, Hartree–Fock, MP2 and CCSD(T), 2 runs (1 atoms): 7 to 48 s each on 16 vCPUs (Intel Xeon).", "all-electron runs of the pair at each distance in PySCF: a search of its configurations in r²SCAN, and then LDA, PBE0, ωB97M-V, Hartree–Fock, MP2 and CCSD(T) (2 atoms): 2,549 s on 32 vCPUs (Intel Xeon).", "a search of the pair's configurations, in all-electron Hartree–Fock in PySCF (2 atoms): 1,722 s on 16 vCPUs (AMD EPYC).", "all-electron r²SCAN single points without spin in PySCF, of the pair and its atoms (2 atoms): 122 s on 16 vCPUs (AMD EPYC)."]}